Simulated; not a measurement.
{"title": "Diffusion of Pd through IrAl, by Ir vacancies", "series": ["Guests in IrAl, on the Ir site", "Pd in intermetallic compounds, on a host atom's site"], "method": "Plane-wave PAW DFT in our DFT code, in a neutral periodic cell of the ideal crystal, of fixed size, at 0 K, with no zero-point energy or spin–orbit coupling. The learned potential PET-OMat-S 1.0 proposed starting structures, and gives none of the values. r²SCAN relaxed them with quicker settings: a 2×2×2 k-mesh, a smearing of 0.2 eV, coarser grids, larger cores for a host's late metals, and plane waves that fade out around 390 eV. r²SCAN's energies are single points at those structures, on a 5×5×5 mesh (interpolated from a coarser one) with that cutoff at 570 eV and a search for lower electronic and magnetic states, and are extrapolated from a smearing of 0.1 eV to none. PBEsol, RPBE and optB86b-vdW gave single points on the coarse mesh, with spin only where r²SCAN has moments and with those structures stretched to each one's own lattice, and take r²SCAN's correction for the mesh.", "search": "The potential found 5 forms and tried 26 paths between them. r²SCAN then made 6 relaxations, screened the saddles that could matter by single points, and made 6 climbing-image elastic bands, from bent starts. No saddle's vibrations were calculated. The search allows one vacancy, within 5.4 Å of the guest, and at most one host atom on a wrong site, so it leaves out clusters of vacancies. This is diffusion through the perfect lattice, while in a real film grain boundaries are often much faster.", "definitions": "The migration barrier is the highest saddle of the lowest path found on which the guest can travel without end, over the defect's lowest form. The pair has to travel as a whole, so the vacancy must also get round the guest, or leave it and come back. A binding energy is positive where the two attract. The activation energies are the highest saddle over the lone guest on its site, with and without the cost of making the vacancy, and hold at low temperature while few guests are paired. But where a vacancy costs less than the binding energy, most guests on these sites are paired in equilibrium, so the one with equilibrium vacancies counts from the pair, and equals the migration barrier. Clusters aren't allowed for. A guest that prefers another sort of site has to pay that difference too. A removed host atom joins its own pure element (face-centred cubic Ir; face-centred cubic Al), so energies for different sites aren't for one equilibrium. A relaxation volume is by how much the defect would swell a free crystal, and directions are on the conventional cell's three axes.", "known_errors": "Against measurements, the main method's activation energies with equilibrium vacancies, taken at a pure element's chemical potential or midway between the two and not at these records' narrower limits, were 51% off on average (2.25 eV, and at worst 101% too high, for Mo in MoSi₂) for 10 cases in TiC, ZrC, NbC, NiAl, MoSi₂, TiSi₂, CoSi₂ and TiN, and 9 were too high. That misses our mark for the values. The other functionals erred alike. The cell's size and the search's limits explain a part. The rest, which wasn't tested, is probably that real samples are off stoichiometry, and diffuse by clusters of defects or along boundaries. So diffusion in a real film may be many decades faster. The barrier wasn't checked apart from the other terms. In tests, a final mesh 1.6 times as dense moved 9 barriers by 0.01 eV on average (0.4% of their size, and 0.03 eV at most), and 21 vacancies' formation energies by 0.03 eV on average (1.4% of their size, and 0.13 eV at most). Cells of twice the size moved 14 barriers by 0.09 eV on average (3.0% of their size, and 0.39 eV at most), and 12 vacancies' formation energies by 0.07 eV on average (2.3% of their size, and 0.29 eV at most). VASP in our DFT code's place moved 7 barriers by 0.01 eV on average (0.3% of their size, and 0.02 eV at most), and 4 vacancies' formation energies by 0.01 eV on average (0.3% of their size, and 0.02 eV at most). The search can miss a lower path or form. Of 53 routes that a test searched again, twice as hard and with other potentials, 4 ended with a saddle or a resting form over 0.1 eV lower, and 2 with one that much higher, by up to 23% of the barrier. Binding energies are less sure in proportion. The denser mesh moved 7 of them by 0.03 eV on average (9% of their size, and 0.06 eV at most), and the larger cells moved 10 by 0.04 eV (10%, and 0.14 eV at most).", "doubts": ["Some of these results are doubtful; see the notes after them."], "host": {"name": "IrAl", "structure": "CsCl type", "space_group": "Pm-3m (221)", "r²SCAN lattice constants, Å": [2.994, 2.994, 2.994], "r²SCAN bulk modulus, GPa": 250, "supercell": "108 sites, at least 12.7 Å from their images", "formation energy, eV per atom": {"r²SCAN": -1.04, "PBEsol": -0.93, "RPBE": -0.92, "optB86b-vdW": -0.93}, "r²SCAN mean Bader charges, e": {"Ir": -2.33, "Al": 2.33}}, "values": {"migration barrier, eV": {"r²SCAN": 4.85, "PBEsol": 4.65, "RPBE": 4.28, "optB86b-vdW": 4.4}, "vacancy's formation energy, eV": {"against pure Ir": {"r²SCAN": 0.61, "PBEsol": 0.62, "RPBE": 0.56, "optB86b-vdW": 0.57}}, "binding energy of the lowest pair, eV": {"r²SCAN": -0.09, "PBEsol": -0.06, "RPBE": -0.04, "optB86b-vdW": -0.05}, "activation energy at a fixed concentration of vacancies, eV": {"r²SCAN": 4.94, "PBEsol": 4.71, "RPBE": 4.32, "optB86b-vdW": 4.45}, "r²SCAN binding energy of a pair 5.19 Å apart, eV": -0.15, "the path's highest hop that moves the guest": {"in which": "the guest moves 3.07 Å", "its top over the lowest pair, eV": {"r²SCAN": 2.91, "PBEsol": 2.94, "RPBE": 2.63, "optB86b-vdW": 2.75}}, "directions": "That barrier is for travel in all three dimensions.", "agreement": "r²SCAN, PBEsol, RPBE and optB86b-vdW put the migration barrier from 4.28 to 4.85 eV, a spread of 12% of r²SCAN's value."}, "rates": {"about": "Each is log₁₀ of a rate in s⁻¹, as ν exp(−E/kT) with that functional's energy. ν is 3.6 THz, the frequency in a sine-shaped well of the limiting hop's r²SCAN height, length and mass. That leaves out the entropy and the number of equivalent hops, which can add two or more decades, and an error of 0.1 eV is 0.75 decades at 400 °C.", "one pair's passages over the highest saddle": {"100 °C": {"r²SCAN": -52.9, "PBEsol": -50.2, "RPBE": -45.2, "optB86b-vdW": -46.8}, "400 °C": {"r²SCAN": -23.7, "PBEsol": -22.2, "RPBE": -19.5, "optB86b-vdW": -20.4}, "800 °C": {"r²SCAN": -10.2, "PBEsol": -9.3, "RPBE": -7.5, "optB86b-vdW": -8.1}}}, "the lowest form, in r²SCAN": {"form": "The guest is on a site of Ir, 0.01 Å from its centre. Empty site: Ir (4.2 Å from the guest).", "guest's nearest atoms' distances, Å": {"Al": [2.59, 2.59, 2.59, 2.59, 2.6, 2.6, 2.63, 2.64], "Ir": [3.0, 3.0, 3.0, 3.0, 3.02, 3.02]}, "guest's Bader charge, e": -1.41, "guest's Bader volume, Å³": 19.0, "guest's moment, μB": 0.0, "relaxation volume, Å³": -3.8, "atoms around the guest (x y z from it, Å)": "Al 1.49 -1.49 -1.50; Al 1.49 1.49 -1.50; Al -1.50 -1.49 1.49; Al -1.50 1.49 1.49; Al -1.51 -1.49 -1.51; Al -1.51 1.49 -1.51; Al 1.57 -1.41 1.58; Al 1.57 1.41 1.57; Ir -0.01 -3.00 0.00; Ir -0.01 3.00 0.00; Ir 3.00 0.00 -0.04; Ir -0.04 0.00 3.00; Ir -0.01 0.00 -3.02; Ir -3.02 0.00 -0.01"}, "the highest saddle, in r²SCAN": {"on a hop in which": "an atom of Ir moves 3.04 Å", "that atom's nearest atoms' distances, Å": {"Al": [2.21, 2.32, 2.33, 2.46]}, "guest's nearest atoms' distances, Å": {"Al": [2.55, 2.56, 2.57, 2.58, 2.59, 2.63, 2.64, 2.68], "Ir": [2.97, 3.0, 3.01, 3.03, 3.12, 3.14]}, "guest's Bader charge, e": -1.56, "guest's Bader volume, Å³": 20.0, "guest's moment, μB": 0.0, "relaxation volume, Å³": 4.0, "atoms around the guest (x y z from it, Å)": "Al 1.57 1.45 -1.39; Al 1.58 -1.43 -1.41; Al -1.49 -1.47 -1.48; Al -1.49 -1.49 1.50; Al -1.50 1.50 -1.49; Al -1.54 1.52 1.50; Al 1.17 1.84 1.49; Al 1.47 -1.67 1.50; Ir 0.03 0.02 -2.97; Ir -0.02 0.02 3.00; Ir -3.01 0.01 0.01; Ir 0.00 -3.03 -0.01; Ir -0.08 3.12 -0.06; Ir 2.74 0.28 1.50"}, "path": {"about": "Energies here are r²SCAN's with the quicker settings, over form A, which is the lowest with the final ones. These hops can be repeated without end, and each round advances the guest by 2.12 Å along [1 0 -1] on average.", "forms": {"A": {"energy, eV": 0.0, "form": "The guest is on a site of Ir, 0.01 Å from its centre. Empty site: Ir (4.2 Å from the guest)."}, "B": {"energy, eV": 0.05, "form": "The guest is on a site of Ir, 0.04 Å from its centre. Empty site: Ir (3.0 Å from the guest)."}}, "hops": [{"from": "A", "to": "B", "in which": "an atom of Ir moves 3.04 Å", "top, eV": 4.88}, {"from": "B", "to": "B", "in which": "the guest moves 3.07 Å", "top, eV": 2.91}, {"from": "B", "to": "A", "in which": "an atom of Ir moves 3.04 Å", "top, eV": 4.88}]}, "notes_on_the_results": {"doubts": ["In r²SCAN this ideal crystal would gain by forming vacancies at any chemical potentials, so a real one probably differs from it, and nothing is given for an equilibrium.", "A host atom's hop limits the path, and atoms can take wrong sites well under its top. Cycles with two host atoms on wrong sites weren't tried, so the barrier is an upper bound."]}, "run_times": ["r²SCAN relaxation of the perfect supercell, in our DFT code (108 atoms): 48 s on 16 vCPUs (AMD EPYC).", "r²SCAN single points at the full cutoff, on the fine mesh with a search for lower electronic states, and on the coarse mesh, in our DFT code, 8 runs (107 to 108 atoms): 36 to 48 s each on one H100.", "single points in PBEsol, RPBE, optB86b-vdW, in our DFT code, 4 runs (107 to 108 atoms): 11 to 35 s each on one H100.", "relaxations of a reference crystal or molecule in each functional, in our DFT code, 8 runs (1 to 2 atoms): 6 to 14 s each on 8 vCPUs (AMD EPYC, Intel Xeon 6975P-C).", "a search for forms and paths with the learned potential PET-OMat-S 1.0, which only proposes structures (107 atoms): 367 s on 8 vCPUs (AMD EPYC).", "a stretch of the search for the lowest path, which is many r²SCAN relaxations and elastic bands, in our DFT code (107 atoms): 86 s on one H100.", "a search for single sites' forms with the learned potential PET-OMat-S 1.0, which only proposes structures, 2 runs (107 to 108 atoms): 31 to 259 s each on 4 vCPUs (Intel Xeon).", "r²SCAN relaxations of one site, in our DFT code, 2 runs (107 to 108 atoms): 35 to 39 s each on 8 vCPUs (AMD EPYC, AMD EPYC 9755)."]}